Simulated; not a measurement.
{"formula": "LaAu2GaGe", "space_group": "P4/nmm", "property": "orbital make-up of the electronic states", "method": {"name": "r²SCAN, with Löwdin's projections of the states", "program": "our DFT code", "known_error": "In our tests on 61 crystals, our DFT code and VASP agreed within 0.05 eV on a centre and 1 point on a share nine times in ten, but another choice of orbitals often changes a share by 10 to 60% of itself, and typically moves a centre by 0.1 eV, or by 0.3 for an early metal's d and 0.7 for a metal's p."}, "notes": ["Our DFT code projects the states on free atoms' orbitals, made orthogonal by Löwdin's method, and our own script averages over energy, so counts and shares are approximate.", "A shell's centre is the mean energy of the middle 80% of its filled states, over all its element's atoms, and its marks are the means around their 10% and 90% points. Its count includes its share of the bonds, so a formally empty shell has one too.", "Energies are from the Fermi level, and states are counted down to −12 eV, or −17 for La 5d, Ga 4s, Ga 4p, Ge 4s and Ge 4p. A shell may have gaps between its marks, so its centre is a mean and needn't be a level. Weight in a distant band can pull a mark far out, and the centre too.", "Densities of states are of both spins, and are converged to about 5%, except beside narrow peaks and in dips. Those at the Fermi level are averaged over about 0.1 eV, so beside a steep edge they take in its tail.", "The rest of the states lies in shells that aren't named, such as most elements' outer s, or in no orbital, as between the atoms. Most metals' empty p shells aren't projected on, so their neighbours' counts and shares take in part of that weight.", "The d shell of La is wide enough to take in part of the neighbours' states, so its weight in the filled states and at the Fermi level can be too high.", "The f shell of La is empty in the free atom, so its count is mixed in from other states, and its weight in the filled states and at the Fermi level depends much on the projection.", "These states are calculated without spin–orbit coupling, which would split Au 5d."], "values": {"filled_shells": {"La 5d": {"electrons_per_atom": 2.1, "centre_eV": -2.57, "lower_mark_eV": -7.6, "upper_mark_eV": -0.4}, "La 4f": {"electrons_per_atom": 0.2, "centre_eV": -1.94, "lower_mark_eV": -5.8, "upper_mark_eV": -0.2}, "Au 5d": {"electrons_per_atom": 9.5, "centre_eV": -5.27, "lower_mark_eV": -6.5, "upper_mark_eV": -3.6}, "Ga 4s": {"electrons_per_atom": 1.2, "centre_eV": -6.61, "lower_mark_eV": -9.4, "upper_mark_eV": -2.0}, "Ga 4p": {"electrons_per_atom": 2.3, "centre_eV": -3.27, "lower_mark_eV": -7.5, "upper_mark_eV": -0.6}, "Ge 4s": {"electrons_per_atom": 1.5, "centre_eV": -8.86, "lower_mark_eV": -10.5, "upper_mark_eV": -2.5}, "Ge 4p": {"electrons_per_atom": 3.0, "centre_eV": -3.35, "lower_mark_eV": -6.4, "upper_mark_eV": -0.7}}, "states_at_the_fermi_level_per_eV_per_atom": 0.34, "mean_states_per_eV_per_atom_in_ranges_from_the_fermi_level": {"−1.5 to 0 eV": 0.5, "−0.3 to 0 eV": 0.35, "0 to 0.3 eV": 0.31, "0 to 1.5 eV": 0.31}, "shares_at_the_fermi_level_percent": {"La 5d": 34, "Ge 4p": 19, "Ga 4p": 16, "Au 5d": 10, "La 4f": 6, "Ga 4s": 3, "Ge 4s": 2, "the rest": 10}, "states_at_the_fermi_level_per_eV_per_atom_of_its_element": {"La 5d": 0.58, "La 4f": 0.1, "Au 5d": 0.089, "Ga 4s": 0.05, "Ga 4p": 0.27, "Ge 4s": 0.036, "Ge 4p": 0.32}}, "structure": {"origin_choice": 2, "cell": {"a": 4.427, "c": 10.626}, "sites": [["La", "2c", 0.25, 0.25, 0.2448], ["Au", "2a", 0.75, 0.25, 0], ["Au", "2c", 0.25, 0.25, 0.6267], ["Ga", "2b", 0.75, 0.25, 0.5], ["Ge", "2c", 0.25, 0.25, 0.8634]], "relaxed_in": "r²SCAN", "starting_structure": "a calculated one from the Open Quantum Materials Database"}, "ground_state": {"method": "r²SCAN", "program": "our DFT code", "energy_above_hull_meV_per_atom": 0, "magnetic_order": "none"}, "notes_on_the_results": {"notes": ["Within 1.5 eV of the Fermi level the density of states, per eV and atom and averaged over about 0.1 eV, is highest (0.67) at −0.95 eV. It stays above half of that from −2.68 to +0.08 eV, which reaches beyond those 1.5 eV. Within 1.5 eV of the Fermi level it is lowest (0.24) at +1.00 eV."]}, "run_times": {"this_property": ["Our DFT code, r²SCAN single point with density of states (10 atoms, 256 k-points, 1,575-point k-mesh for the density of states): 19 s on 16 vCPUs (AMD EPYC)."]}}